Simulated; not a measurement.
{"formula": "Ti3Si", "space_group": "P4_2/n", "property": "phonon spectrum", "method": {"name": "harmonic phonons by finite displacements in r²SCAN", "program": "The DFT code for the forces and phonopy 4.13 for the interpolation, with our own scripts for the force constants and sums", "known_error": "In our tests on crystals that r²SCAN makes magnetic metals, the highest optical frequency at Γ, without any longitudinal shift, was typically 4% from the measured one and at worst 19% (12 crystals), but it gave a stable ferromagnet (hcp Co) a large imaginary mode in two programs."}, "notes": ["The force constants are from frozen waves at 9 distinct wavevectors, on a superlattice that is at least 20 Å across.", "The k-mesh stands for a supercell 41 Å across, and not the 48 or more that we aim at in a metal, to keep within our limits on one calculation's memory and time.", "The electrons are smeared by 0.15 eV, which weakens any anomaly that comes from the Fermi surface.", "The sums over the modes are given whether or not the crystal survives to each temperature, and leave out anharmonicity, thermal expansion, the electrons' part and the spins' part.", "The k-points can move a metal's low modes far: in our tests a denser mesh raised one by half in one metal, and made a large imaginary one real in another.", "The spectrum is that of this magnetic state, and weak moments that the real metal lacks could hide an instability.", "An instability that the Fermi surface causes between the calculated wavevectors could be missed, as could a weak one to a uniform strain.", "The Debye temperature is that of a Debye spectrum with the same mean frequency, and can lie far from the usual one, which rests on the sound waves.", "The dispersion's lines are in the reciprocal axes of the conventional cell, and run from Γ up to the wave that doubles the primitive cell. A point with * is interpolated, which is least sure for the lowest branches, and can make a real mode imaginary. Only the lowest and the highest modes are listed, and … stands for the rest.", "The remaining notes are on the crystal's structure and ground state.", "r²SCAN can give a metal moments that are too large, or that the real one lacks, and can choose the wrong order."], "caution": "Some of these results are doubtful; see the notes after them.", "values": {"has_imaginary_modes": false, "highest_frequency_cm-1": 401, "optical_frequencies_at_gamma_cm-1": [93, 103, 103, 119, 121, 124, 124, 126, 128, 131, 135, 135, 140, 144, 149, 149, 153, 155, 155, 160, 162, 167, 167, 167, 169, 169, 170, 175, 180, 180, 181, 188, 188, 192, 194, 195, 197, 199, 199, 202, 202, 209, 210, 211, 213, 217, 222, 222, 225, 230, 232, 233, 233, 235, 237, 240, 240, 243, 243, 247, 249, 252, 262, 262, 264, 264, 264, 271, 276, 349, 349, 349, 351, 353, 356, 362, 362, 373, 373, 376, 379, 379, 380, 380, 381, 383, 384, 391, 391, 395, 395, 400, 400], "frequencies_at_zone_boundary_cm-1": {"X": [62, 62, 65, 65, 107, 107, 114, 114, 119, 119, 122, 122, 129, 129, 138, 138, 143, 143, 151, 151, 154, 154, 156, 156, 167, 167, 169, 169, 169, 169, 175, 175, 181, 181, 187, 187, 193, 193, 199, 199, 199, 199, 207, 207, 213, 213, 215, 215, 219, 219, 228, 228, 230, 230, 233, 233, 235, 235, 238, 238, 242, 242, 246, 246, 257, 257, 260, 260, 266, 266, 276, 276, 348, 348, 352, 352, 355, 355, 360, 360, 376, 376, 376, 376, 379, 379, 382, 382, 383, 383, 392, 392, 394, 394, 400, 400], "M": [78, 78, 80, 80, 86, 86, 92, 92, 120, 120, 135, 135, 138, 138, 138, 138, 146, 146, 153, 153, 160, 160, 161, 161, 166, 166, 166, 166, 175, 175, 178, 178, 181, 181, 186, 186, 190, 190, 194, 194, 198, 198, 203, 203, 210, 210, 217, 217, 217, 217, 220, 220, 231, 231, 233, 233, 237, 237, 237, 237, 243, 243, 248, 248, 260, 260, 261, 261, 266, 266, 276, 276, 347, 347, 351, 351, 358, 358, 359, 359, 372, 372, 379, 379, 380, 380, 380, 380, 384, 384, 390, 390, 394, 394, 401, 401], "A": [107, 114, 114, 125, 127, 127, 130, 131, 138, 138, 143, 144, 146, 146, 146, 149, 149, 153, 154, 156, 159, 162, 167, 168, 169, 169, 173, 173, 175, 179, 183, 185, 185, 189, 200, 200, 200, 204, 209, 210, 210, 210, 212, 214, 222, 222, 223, 225, 225, 229, 229, 230, 230, 231, 232, 236, 237, 242, 243, 243, 243, 246, 246, 251, 251, 252, 252, 252, 254, 257, 265, 268, 337, 348, 348, 351, 351, 351, 354, 360, 361, 365, 368, 370, 370, 372, 374, 374, 375, 376, 384, 384, 388, 388, 395, 398], "Z": [113, 113, 120, 120, 125, 125, 132, 132, 138, 138, 143, 143, 144, 144, 154, 154, 156, 156, 160, 160, 164, 164, 167, 167, 172, 172, 172, 172, 177, 177, 179, 179, 184, 184, 192, 192, 198, 198, 204, 204, 211, 211, 215, 215, 218, 218, 222, 222, 223, 223, 226, 226, 230, 230, 235, 235, 237, 237, 237, 237, 244, 244, 249, 249, 256, 256, 257, 257, 266, 266, 273, 273, 344, 344, 345, 345, 349, 349, 353, 353, 362, 362, 370, 370, 373, 373, 375, 375, 380, 380, 382, 382, 387, 387, 397, 397], "R": [114, 114, 116, 116, 123, 123, 135, 135, 140, 140, 142, 142, 144, 144, 152, 152, 152, 152, 159, 159, 163, 163, 166, 166, 169, 169, 170, 170, 173, 173, 182, 182, 192, 192, 194, 194, 206, 206, 207, 207, 212, 212, 214, 214, 216, 216, 220, 220, 225, 225, 229, 229, 231, 231, 233, 233, 239, 239, 243, 243, 245, 245, 246, 246, 249, 249, 256, 256, 260, 260, 272, 272, 341, 341, 347, 347, 352, 352, 357, 357, 361, 361, 369, 369, 371, 371, 375, 375, 379, 379, 384, 384, 386, 386, 397, 397]}, "dispersion_cm-1": {"(ζ, 0, 0)": {"ζ = 0": [0, 0, 0, 93, 103, 103, 119, 121, 124, 124, 126, 127, 131, 135, 135, 140, 144, 149, 149, 153, 155, 155, "…", 384, 391, 391, 395, 395, 400, 400], "ζ = 1/4*": [33, 33, 58, 87, 90, 105, 117, 120, 120, 123, 123, 128, 131, 133, 137, "…", 392, 393, 395, 400, 400], "ζ = 1/2": [62, 62, 65, 65, 107, 107, 114, 114, 119, 119, 122, 122, 129, 129, 138, 138, 143, 143, 151, 151, 154, 154, 156, 156, 167, 167, 169, 169, 169, 169, "…", 382, 382, 383, 383, 391, 391, 394, 394, 400, 400]}, "(ζ, ζ, 0)": {"ζ = 0": [0, 0, 0, 93, 103, 103, 119, 121, 124, 124, 126, 127, 131, 135, 135, 140, 144, 149, 149, 153, 155, 155, "…", 384, 391, 391, 395, 395, 400, 400], "ζ = 1/4*": [43, 46, 81, 88, 93, 94, 100, 112, 114, 124, 128, 132, 134, 135, 137, "…", 392, 392, 394, 400, 401], "ζ = 1/2": [78, 78, 80, 80, 86, 86, 92, 92, 120, 120, 135, 135, 138, 138, 138, 138, 146, 146, 153, 153, 160, 160, 161, 161, 166, 166, 166, 166, 175, 175, "…", 380, 380, 385, 385, 390, 390, 394, 394, 401, 401]}, "(0, 0, ζ)": {"ζ = 0": [0, 0, 0, 93, 103, 103, 119, 121, 124, 124, 126, 127, 131, 135, 135, 140, 144, 149, 149, 153, 155, 155, "…", 384, 391, 391, 395, 395, 400, 400], "ζ = 1/4": [65, 65, 105, 106, 122, 122, 128, 130, 131, 131, 131, 135, 140, 143, 143, 151, 151, 153, 153, 160, "…", 381, 382, 382, 392, 395, 395, 397], "ζ = 1/2": [113, 113, 120, 120, 125, 125, 132, 132, 138, 138, 143, 143, 144, 144, 154, 154, 156, 156, 160, 160, 164, 164, 167, 167, 172, 172, 173, 173, 177, 177, "…", 375, 375, 380, 380, 382, 382, 387, 387, 397, 397]}}, "density_of_states": {"bin_width_cm-1": 25, "percent_of_modes": [0, 0, 1, 2, 4, 10, 13, 10, 12, 14, 8, 0, 0, 2, 12, 11, 0]}, "mean_frequency_cm-1": 235, "mean_frequency_by_element_cm-1": {"Ti": 206, "Si": 324}, "debye_temperature_of_the_mean_frequency_K": 451, "widest_gap_cm-1": 61, "branch_groups": [{"branches": 72, "range_cm-1": [0, 276], "kinetic_energy_percent": {"Ti": 92}}, {"branches": 24, "range_cm-1": [337, 401], "kinetic_energy_percent": {"Si": 77, "Ti": 23}}], "zero_point_energy_meV_per_atom": 43.7, "vibrational_free_energy_meV_per_atom": {"50 K": 44, "100 K": 42, "200 K": 30, "298 K": 8, "600 K": -98, "1000 K": -299}, "vibrational_entropy_J_per_K_mol_atoms": {"50 K": 1.1, "100 K": 5.9, "200 K": 16.8, "298 K": 25.2, "600 K": 41.5, "1000 K": 54.0}, "isochoric_heat_capacity_J_per_K_mol_atoms": {"50 K": 3.3, "100 K": 11.3, "200 K": 19.5, "298 K": 22.2, "600 K": 24.2, "1000 K": 24.7}, "isochoric_specific_heat_at_298_K_J_per_g_K": 0.517, "mean_on_site_force_constant_N_per_m": {"Ti": 132, "Si": 187}, "rms_displacement_along_one_axis_at_298_K_Å": {"Ti": 0.075, "Si": 0.07}, "rms_displacement_along_one_axis_at_0_K_Å": {"Ti": 0.044, "Si": 0.046}, "rms_displacement_by_axis_at_298_K_Å": {"Ti": {"c": 0.077, "perpendicular to c": 0.074}, "Si": {"c": 0.069, "perpendicular to c": 0.07}}}, "structure": {"origin_choice": 2, "cell": {"a": 10.14, "c": 5.095}, "sites": [["Ti", "8g", 0.0334, 0.5704, 0.2464], ["Ti", "8g", 0.1068, 0.2203, 0.0289], ["Ti", "8g", 0.1414, 0.6677, 0.7167], ["Si", "8g", 0.0456, 0.2063, 0.536]], "relaxed_in": "r²SCAN", "starting_structure": "a calculated one from the Materials Project"}, "ground_state": {"method": "r²SCAN", "program": "dft", "energy_above_hull_meV_per_atom": 8, "magnetic_order": "antiferromagnetic"}, "notes_on_the_results": {"notes": ["Those differ slightly, which adds to the error of any difference between the runs, and can by itself fail a check.", "The zone's boundary is listed only where a wave doubles the cell. The softest mode there has 85% of its kinetic energy on Ti and 15% on Si. Ti moves furthest.", "The forces are those of its calculated antiferromagnetic order at 0 K."]}, "run_times": {"this_property": ["r²SCAN single point, 98 runs (spin-polarised): from 2.0 min (32 atoms, 128 k-points) to 14 min (64 atoms, 64 k-points) on 16 vCPUs (AMD EPYC), summing to 13 h.", "r²SCAN single point, 48 runs (128 atoms, 32 k-points, spin-polarised): 9.4 to 13 min each on 32 vCPUs (AMD EPYC), summing to 8.8 h.", "r²SCAN single point, 14 runs (64 atoms, 64 k-points, spin-polarised): 32 to 48 min each on 16 vCPUs (AMD EPYC), summing to 8.8 h.", "phonopy, phonon spectrum and thermal properties from given force constants (32 atoms): 3 s on 4 vCPUs (AMD EPYC).", "phonopy, phonon density of states from given force constants (32 atoms): 3 s on 4 vCPUs (AMD EPYC).", "phonopy, phonon dispersion from given force constants (32 atoms): 2 s on 4 vCPUs (AMD EPYC).", "Together these used 637 vCPU-hours."]}}